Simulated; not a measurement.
{"formula": "Cs3AgPo", "space_group": "P6_3/m", "property": "relaxed structure and formation energy", "method": {"name": "r²SCAN+rVV10", "program": "our DFT code", "known_error": "On compounds with a large volume per atom in our tests, it missed measured formation enthalpies by 0.06 eV per atom and volumes by 1.7% on average."}, "notes": ["A learned potential took the relaxation's first steps, and DFT finished it. No distortion of lower symmetry was looked for, except any that an order of spins or orbitals brings, so the crystal may be unstable against one.", "The values with spin–orbit coupling rest on a further run, with no atom moved. All the others leave it out. In our tests on six compounds, our DFT code and VASP differed by 0.01 eV per atom on average in the coupling's effect on the formation energy.", "The hull is built from a list of measured and predicted phases of these elements, in the same method. Most of those were relaxed by a learned potential and then loosely by DFT, which in a few left the potential's cell as it was.", "In our tests the cohesive energies of 22 transition metals missed by 0.4 eV per atom on average, and a compound carries its elements' errors in proportion.", "Without spin–orbit coupling, which lowers free atoms of Tl, Pb, Bi and Po, the cohesive energy is too high.", "The density takes Po's mass number as 209.", "The formation energy is relative to bcc Cs, fcc Ag and simple cubic Po.", "Our list of phases has no other structure of this formula, so none was compared.", "Nearly all the compounds of Po from which the hull is built are copies of like elements' compounds, so a missing competing phase is likelier than usual.", "Polonium has no stable isotope, so this crystal is radioactive."], "caution": "Some of these results are doubtful; see the notes after them.", "values": {"formation_energy_eV_per_atom": -0.638, "energy_above_hull_meV_per_atom": 43, "cohesive_energy_eV_per_atom": 2.23, "band_gap_eV": 0.0, "states_at_fermi_level_per_eV_per_atom": 0.28, "unenhanced_sommerfeld_coefficient_mJ_per_K2_per_mol_of_atoms": 0.66, "density_g_per_cm3": 4.85, "volume_Å3_per_atom": 48.98, "magnetic_order": "none", "formation_energy_with_spin_orbit_eV_per_atom": -0.602, "band_gap_with_spin_orbit_eV": 0.0, "states_at_fermi_level_with_spin_orbit_per_eV_per_atom": 0.27, "dimensions_of_bonding": 3, "is_polar": false, "nearest_neighbours_Å": {"Ag–Ag": 2.78, "Cs–Ag": 3.74, "Cs–Po": 3.92}, "neighbours": {"Cs": "2 Ag at 3.74 Å, 3 Po (2 at 3.92 and 1 at 3.96 Å) and 8 Cs (4 at 4.45, 2 at 4.52 and 2 at 4.78 Å)", "Ag": "2 Ag at 2.78 Å (180° apart) and 6 Cs at 3.74 Å", "Po": "9 Cs (6 at 3.92 and 3 at 3.96 Å) [tricapped trigonal prism]"}, "lowest_mixture_of_other_formulas": [{"formula": "Cs2Po", "space_group": "P6_3/mmc", "share_of_atoms": 0.6, "formation_energy_eV_per_atom": -1.135, "structure_is_by_analogy": true}, {"formula": "Ag", "share_of_atoms": 0.2}, {"formula": "Cs", "share_of_atoms": 0.2}], "energy_above_that_mixture_meV_per_atom": 43}, "structure": {"cell": {"a": 10.083, "c": 5.563}, "sites": [["Cs", "6h", 0.3768, 0.079, 0.25], ["Ag", "2b", 0, 0, 0], ["Po", "2c", "1/3", "2/3", 0.25]], "relaxed_in": "r²SCAN+rVV10", "before_relaxation": {"source": "a guess, made by putting other elements into another crystal's structure, with its cell estimated from like compounds, by learned potentials and a fit to DFT's volumes", "space_group": "P6_3/m", "cell": {"a": 10.351, "c": 5.486}, "sites": [["Cs", "6h", 0.3761, 0.0765, 0.25], ["Ag", "2b", 0, 0, 0], ["Po", "2c", "1/3", "2/3", 0.25]]}}, "notes_on_the_results": {"notes": ["The states at the Fermi level are averaged over about 0.1 eV. Its bands overlap so little that this average may be what gives it most of them, so they and the Sommerfeld coefficient are only rough.", "The relaxed crystal is itself among the listed phases, one built by analogy with a form of Cs₃AgTe.", "No moments survive from a start with parallel spins.", "It has no gap, as the valence and conduction bands overlap, by at least 0.18 eV.", "With spin–orbit coupling it has no gap, as the valence and conduction bands overlap by at least 0.16 eV. Without it there is none, as they overlap by at least 0.18 eV. The two overlaps come from different k-points, so a change in them needn't all be the coupling's."]}, "run_times": {"relaxation_and_ground_state": ["The learned potential PET-MAD, first guess at the structure, which DFT may not use (10 atoms): 9 s on 4 vCPUs (AMD EPYC).", "Our DFT code, r²SCAN+rVV10 single point, 2 runs (10 atoms): 21 s (112 k-points, light settings) and 73 s (36 k-points, spin-polarised) on 4 vCPUs (Intel Xeon).", "Our DFT code, r²SCAN+rVV10 single point (10 atoms, 112 k-points, spin-polarised, light settings): 23 s on 16 vCPUs (Intel Xeon).", "Our DFT code, r²SCAN+rVV10 relaxation, 2 runs (10 atoms): 82 s (225 k-points, 6 steps) and 3.6 min (112 k-points, 13 steps) on 16 vCPUs (Intel Xeon).", "Our DFT code, r²SCAN+rVV10 single point with band energies, 4 runs (10 atoms, 112 k-points): from 11 s (bands at 26 k-points) to 39 s (bands at 193 k-points) on 16 vCPUs (Intel Xeon), summing to 1.7 min.", "Our DFT code, r²SCAN+rVV10 single point with density of states (10 atoms, 54 k-points, 432-point k-mesh for the density of states): 18 s on 16 vCPUs (Intel Xeon).", "Our DFT code, r²SCAN+rVV10+SOC single point with density of states (10 atoms, 54 k-points, 432-point k-mesh for the density of states): 3.4 min on 16 vCPUs (Intel Xeon).", "Our DFT code, r²SCAN+rVV10+SOC single point with band energies (10 atoms, 54 k-points, bands at 12 k-points): 2.6 min on 16 vCPUs (Intel Xeon).", "Together these used 3.7 vCPU-hours."]}}